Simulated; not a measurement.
{"series": "A free film of polar orthorhombic (Pca2₁) Hf0.5Zr0.5O2 with (011) faces, 8 layers of cations thick, at its crystal's own lattice, with n × (HF taken up) on each face of the cell", "what_changes": "the number n", "about": "These values are gathered from the members' own records, and the series may have further members that aren't given here. A pair of members is compared in the methods that have both. The methods disagree on it if two put it in opposite orders, each by more than any stated margin, and it's otherwise too close to tell if one is within that margin. Signs are counted likewise. A percentage is null where the mean size is within the margin. Agreement between methods doesn't show that they're right.", "quantities": [{"quantity": "the film's energy over the compound's usual crystal, against free HF at 0 K, in meV per cation", "methods_and_checks": ["Single points, in VASP unless another code is named, on r²SCAN+rVV10 structures that the learned potential PET-MAD searched, at 0 K with static nuclei. One-shot HSE06 is HSE06's energy and levels on r²SCAN+rVV10's orbitals, without self-consistency. It hasn't been checked against measurements. A search with twice the effort, from another seed, found a lower form, by over 0.02 J/m², in 3 of 34 films with an ending or moved ions that keep their phase. The largest gain was 0.09 J/m², or 8% of their mean surface energy. The records give the forms so found, but a film with no such start may have missed as much."], "members": [{"member": "n = 1", "note": "A film that we count as having left this phase is 0.10 J/m² lower in r²SCAN+rVV10. Its faces have over 11 μC/cm² of uncancelled charge. Any faces with which it leaves its phase are passed over, so its faces needn't be those that it has at other thicknesses. The bare film that its change counts from is only metastable, 0.35 J/m² over one that has left the phase, in r²SCAN+rVV10.", "r²SCAN+rVV10": 303.8, "r²SCAN": 256.3, "PBEsol": 242.0, "LDA": 261.5, "one-shot HSE06": 241.9}, {"member": "n = 3", "note": "Its faces have over 11 μC/cm² of uncancelled charge. The bare film that its change counts from is only metastable, 0.35 J/m² over one that has left the phase, in r²SCAN+rVV10.", "r²SCAN+rVV10": -159.5, "r²SCAN": -177.3, "PBEsol": -156.4, "LDA": -228.5, "one-shot HSE06": -142.5}], "agreement": {"margin": 3.0, "all methods": {"on_each_member's_sign": {"agree": 2, "disagree": 0}, "on_each_pair's_order": {"agree": 1, "disagree": 0}}, "r²SCAN against r²SCAN+rVV10": {"on_each_member's_sign": {"agree": 2, "disagree": 0}, "on_each_pair's_order": {"agree": 1, "disagree": 0}, "mean_difference": -32.7, "mean_absolute_difference_as_percent_of_the_mean_size": 14.1, "mean_absolute_difference_in_changes_between_members_as_percent_of_their_mean_size": 6.4}, "PBEsol against r²SCAN+rVV10": {"on_each_member's_sign": {"agree": 2, "disagree": 0}, "on_each_pair's_order": {"agree": 1, "disagree": 0}, "mean_difference": -29.4, "mean_absolute_difference_as_percent_of_the_mean_size": 14.0, "mean_absolute_difference_in_changes_between_members_as_percent_of_their_mean_size": 14.0}, "LDA against r²SCAN+rVV10": {"on_each_member's_sign": {"agree": 2, "disagree": 0}, "on_each_pair's_order": {"agree": 1, "disagree": 0}, "mean_difference": -55.7, "mean_absolute_difference_as_percent_of_the_mean_size": 24.0, "mean_absolute_difference_in_changes_between_members_as_percent_of_their_mean_size": 5.8}, "one-shot HSE06 against r²SCAN+rVV10": {"on_each_member's_sign": {"agree": 2, "disagree": 0}, "on_each_pair's_order": {"agree": 1, "disagree": 0}, "mean_difference": -22.5, "mean_absolute_difference_as_percent_of_the_mean_size": 17.0, "mean_absolute_difference_in_changes_between_members_as_percent_of_their_mean_size": 17.0}}}, {"quantity": "the film's gap, in eV", "methods_and_checks": ["Single points, in VASP unless another code is named, on r²SCAN+rVV10 structures that the learned potential PET-MAD searched, at 0 K with static nuclei. One-shot HSE06 is HSE06's energy and levels on r²SCAN+rVV10's orbitals, without self-consistency. The crystals' ionisation energies in HSE06, one-shot or self-consistent, against 9 from photoemission on oxides and GaN: 7% off on average (our mark is 10%), and 3 are too large in size; the changes between them are 71% off (mark 50%), and 24 of 27 go the right way. This missed our marks. A search with twice the effort, from another seed, found a lower form, by over 0.02 J/m², in 3 of 34 films with an ending or moved ions that keep their phase. The largest gain was 0.09 J/m², or 8% of their mean surface energy. The records give the forms so found, but a film with no such start may have missed as much. With hydrogen on the faces, the levels depend on which of several nearly tied arrangements is lowest. In 33 of our first 94 watered films with several forms, those within 0.1 eV of each other differed by over 0.5 eV in the vacuum's step, and by up to 1.9 eV, or 30% of an ionisation energy. One-shot gaps are wider than self-consistent ones by 10% in TiO2, 32% in CeO2, and within 5% of them in our other compounds that had both."], "members": [{"member": "n = 1", "note": "A film that we count as having left this phase is 0.10 J/m² lower in r²SCAN+rVV10. Its faces have over 11 μC/cm² of uncancelled charge. Any faces with which it leaves its phase are passed over, so its faces needn't be those that it has at other thicknesses. The bare film that its change counts from is only metastable, 0.35 J/m² over one that has left the phase, in r²SCAN+rVV10.", "r²SCAN+rVV10": 3.36, "one-shot HSE06": 4.58}, {"member": "n = 3", "note": "Its faces have over 11 μC/cm² of uncancelled charge. The bare film that its change counts from is only metastable, 0.35 J/m² over one that has left the phase, in r²SCAN+rVV10.", "r²SCAN+rVV10": 3.35, "one-shot HSE06": 4.62}], "agreement": {"margin": 0.05, "one-shot HSE06 against r²SCAN+rVV10": {"on_each_member's_sign": {"agree": 2, "disagree": 0}, "on_each_pair's_order": {"agree": 0, "disagree": 0, "too_close_to_tell": 1}, "mean_difference": 1.25, "mean_absolute_difference_as_percent_of_the_mean_size": 37.1, "mean_absolute_difference_in_changes_between_members_as_percent_of_their_mean_size": null}}}, {"quantity": "the energy of the change from the bare film, against free HF at 0 K, in eV for each (HF taken up)", "methods_and_checks": ["Single points, in VASP unless another code is named, on r²SCAN+rVV10 structures that the learned potential PET-MAD searched, at 0 K with static nuclei. One-shot HSE06 is HSE06's energy and levels on r²SCAN+rVV10's orbitals, without self-consistency. It hasn't been checked against measurements. A search with twice the effort, from another seed, found a lower form, by over 0.02 J/m², in 3 of 34 films with an ending or moved ions that keep their phase. The largest gain was 0.09 J/m², or 8% of their mean surface energy. The records give the forms so found, but a film with no such start may have missed as much."], "members": [{"member": "n = 1", "note": "A film that we count as having left this phase is 0.10 J/m² lower in r²SCAN+rVV10. Its faces have over 11 μC/cm² of uncancelled charge. Any faces with which it leaves its phase are passed over, so its faces needn't be those that it has at other thicknesses. The bare film that its change counts from is only metastable, 0.35 J/m² over one that has left the phase, in r²SCAN+rVV10.", "r²SCAN+rVV10": -2.639, "r²SCAN": -2.544, "PBEsol": -2.371, "LDA": -2.648, "one-shot HSE06": -2.42}, {"member": "n = 3", "note": "Its faces have over 11 μC/cm² of uncancelled charge. The bare film that its change counts from is only metastable, 0.35 J/m² over one that has left the phase, in r²SCAN+rVV10.", "r²SCAN+rVV10": -2.115, "r²SCAN": -2.005, "PBEsol": -1.853, "LDA": -2.189, "one-shot HSE06": -1.832}], "agreement": {"margin": 0.03, "all methods": {"on_each_member's_sign": {"agree": 2, "disagree": 0}, "on_each_pair's_order": {"agree": 1, "disagree": 0}}, "r²SCAN against r²SCAN+rVV10": {"on_each_member's_sign": {"agree": 2, "disagree": 0}, "on_each_pair's_order": {"agree": 1, "disagree": 0}, "mean_difference": 0.103, "mean_absolute_difference_as_percent_of_the_mean_size": 4.3, "mean_absolute_difference_in_changes_between_members_as_percent_of_their_mean_size": 2.9}, "PBEsol against r²SCAN+rVV10": {"on_each_member's_sign": {"agree": 2, "disagree": 0}, "on_each_pair's_order": {"agree": 1, "disagree": 0}, "mean_difference": 0.265, "mean_absolute_difference_as_percent_of_the_mean_size": 11.1, "mean_absolute_difference_in_changes_between_members_as_percent_of_their_mean_size": 1.1}, "LDA against r²SCAN+rVV10": {"on_each_member's_sign": {"agree": 2, "disagree": 0}, "on_each_pair's_order": {"agree": 1, "disagree": 0}, "mean_difference": -0.0415, "mean_absolute_difference_as_percent_of_the_mean_size": 1.7, "mean_absolute_difference_in_changes_between_members_as_percent_of_their_mean_size": 12.4}, "one-shot HSE06 against r²SCAN+rVV10": {"on_each_member's_sign": {"agree": 2, "disagree": 0}, "on_each_pair's_order": {"agree": 1, "disagree": 0}, "mean_difference": 0.251, "mean_absolute_difference_as_percent_of_the_mean_size": 10.6, "mean_absolute_difference_in_changes_between_members_as_percent_of_their_mean_size": 12.2}}}, {"quantity": "the vacuum's level beside the polarisation's negative face, over that beside its positive one, in eV", "methods_and_checks": ["Single points, in VASP unless another code is named, on r²SCAN+rVV10 structures that the learned potential PET-MAD searched, at 0 K with static nuclei. One-shot HSE06 is HSE06's energy and levels on r²SCAN+rVV10's orbitals, without self-consistency. It hasn't been checked against measurements. A search with twice the effort, from another seed, found a lower form, by over 0.02 J/m², in 3 of 34 films with an ending or moved ions that keep their phase. The largest gain was 0.09 J/m², or 8% of their mean surface energy. The records give the forms so found, but a film with no such start may have missed as much. With hydrogen on the faces, the levels depend on which of several nearly tied arrangements is lowest. In 33 of our first 94 watered films with several forms, those within 0.1 eV of each other differed by over 0.5 eV in the vacuum's step, and by up to 1.9 eV, or 30% of an ionisation energy."], "members": [{"member": "n = 1", "note": "A film that we count as having left this phase is 0.10 J/m² lower in r²SCAN+rVV10. Its faces have over 11 μC/cm² of uncancelled charge. Any faces with which it leaves its phase are passed over, so its faces needn't be those that it has at other thicknesses. The bare film that its change counts from is only metastable, 0.35 J/m² over one that has left the phase, in r²SCAN+rVV10.", "r²SCAN+rVV10": 1.93, "r²SCAN": 1.93, "PBEsol": 1.76, "LDA": 1.78}, {"member": "n = 3", "note": "Its faces have over 11 μC/cm² of uncancelled charge. The bare film that its change counts from is only metastable, 0.35 J/m² over one that has left the phase, in r²SCAN+rVV10.", "r²SCAN+rVV10": 1.58, "r²SCAN": 1.58, "PBEsol": 1.37, "LDA": 1.35}], "agreement": {"margin": 0.05, "all methods": {"on_each_member's_sign": {"agree": 2, "disagree": 0}, "on_each_pair's_order": {"agree": 1, "disagree": 0}}, "r²SCAN against r²SCAN+rVV10": {"on_each_member's_sign": {"agree": 2, "disagree": 0}, "on_each_pair's_order": {"agree": 1, "disagree": 0}, "mean_difference": 0.0, "mean_absolute_difference_as_percent_of_the_mean_size": 0.0, "mean_absolute_difference_in_changes_between_members_as_percent_of_their_mean_size": 0.0}, "PBEsol against r²SCAN+rVV10": {"on_each_member's_sign": {"agree": 2, "disagree": 0}, "on_each_pair's_order": {"agree": 1, "disagree": 0}, "mean_difference": -0.19, "mean_absolute_difference_as_percent_of_the_mean_size": 10.8, "mean_absolute_difference_in_changes_between_members_as_percent_of_their_mean_size": 11.4}, "LDA against r²SCAN+rVV10": {"on_each_member's_sign": {"agree": 2, "disagree": 0}, "on_each_pair's_order": {"agree": 1, "disagree": 0}, "mean_difference": -0.19, "mean_absolute_difference_as_percent_of_the_mean_size": 10.8, "mean_absolute_difference_in_changes_between_members_as_percent_of_their_mean_size": 22.9}}}, {"quantity": "the polar shift in the film's middle, as a percentage of the crystal's", "methods_and_checks": ["Single points, in VASP unless another code is named, on r²SCAN+rVV10 structures that the learned potential PET-MAD searched, at 0 K with static nuclei. One-shot HSE06 is HSE06's energy and levels on r²SCAN+rVV10's orbitals, without self-consistency. It hasn't been checked against measurements. A search with twice the effort, from another seed, found a lower form, by over 0.02 J/m², in 3 of 34 films with an ending or moved ions that keep their phase. The largest gain was 0.09 J/m², or 8% of their mean surface energy. The records give the forms so found, but a film with no such start may have missed as much. With hydrogen on the faces, the levels depend on which of several nearly tied arrangements is lowest. In 33 of our first 94 watered films with several forms, those within 0.1 eV of each other differed by over 0.5 eV in the vacuum's step, and by up to 1.9 eV, or 30% of an ionisation energy."], "members": [{"member": "n = 1", "note": "A film that we count as having left this phase is 0.10 J/m² lower in r²SCAN+rVV10. Its faces have over 11 μC/cm² of uncancelled charge. Any faces with which it leaves its phase are passed over, so its faces needn't be those that it has at other thicknesses. The bare film that its change counts from is only metastable, 0.35 J/m² over one that has left the phase, in r²SCAN+rVV10.", "r²SCAN+rVV10": 61.0}, {"member": "n = 3", "note": "Its faces have over 11 μC/cm² of uncancelled charge. The bare film that its change counts from is only metastable, 0.35 J/m² over one that has left the phase, in r²SCAN+rVV10.", "r²SCAN+rVV10": 65.0}]}]}